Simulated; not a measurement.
{"reaction": "Ge(NEtMe)4 + HF → GeF(NEtMe)3 + HNEtMe", "what": "Exchange of NEtMe in tetrakis(ethylmethylamino)germane with HF, in the gas", "ligands": {"NEtMe": "ethylmethylamido"}, "about": "Each species is calculated as one uncharged molecule in vacuum, in its lowest form found, whatever its form in a real solid, liquid or vapour. Molecules are chosen to fill series, and some have never been made.", "series": ["Exchange of NEtMe in M(NEtMe)4 with HF, in the gas", "Exchange of X in GeX4 with HF, in the gas", "Exchange of NEtMe in Ge(NEtMe)4 with a co-reactant, in the gas"], "method": {"program": "The DFT code, in Gaussian basis sets, with all electrons and scalar relativity (X2C).", "structures": "Shapes, conformers and spins were searched with the learned potential OrbMol-v2. The lowest few of each spin were then relaxed in PBE0-D3(BJ), which also gave the harmonic vibrations. That used x2c-TZVPPall on C and H, and the energies' basis on other atoms.", "energies": "Single points on those structures, each with a search for lower electronic states, in x2c-TZVPPall (quadruple zeta from K on) with added diffuse functions, and with no counterpoise correction. Open shells are unrestricted, and so is a singlet where that lowers it. Each species has the spin that is lowest in ωB97M-V, which is the main method. ωB97M(2) is a double hybrid.", "thermal_terms": "An ideal gas at 1 bar, of rigid rotors with PBE0-D3(BJ)'s unscaled harmonic vibrations. The entropy of modes under about 100 cm⁻¹ is damped by Grimme's formula. Only one conformer counts, so entropies and free energies of floppy molecules are rough. All the methods share these terms, and the spin–orbit shift.", "charges_and_bond_orders": "Intrinsic charges and spin populations come from the DFT code's own form of intrinsic atomic orbitals, and bond orders are Wiberg–Mayer indices in similar orbitals.", "spin_orbit_coupling": "Only degenerate radicals' first-order lowering is counted, from their PBE0 orbitals, or for a free atom from the DFT code's built-in PBE atom."}, "check_against_measurements": "This reaction counts as unchecked, as the check had too few cases like it. On 30 measured exchange enthalpies (nearly all the mean, per ligand, of replacing all of a centre's halides, methyls or hydrides with HF or water), ωB97M-V is off by a mean of 5 kJ/mol (11%), and passes the marks that were set beforehand.", "check_of_the_search": "Of 139 random reactions that were searched again, with 2.5 times the effort and other random starts, 0 of 263 species and 2 of 32 saddles came out over 4 kJ/mol lower. The largest fall in a barrier was 41 kJ/mol (13%). The reaction enthalpies moved by a mean of 0.1 kJ/mol (0.04%). That leaves out 1 whose repeat hadn't ended.", "products_less_reactants": {"enthalpy_at_298_K_kJ_per_mol": {"ωB97M-V": -55.0, "PBE0-D3(BJ)": -54.5, "r²SCAN-D4": -65.0, "ωB97M(2)": -56.1}, "agreement": "The 4 values agree on its sign. They span 11 kJ/mol, or 19% of ωB97M-V's.", "its_parts_kJ_per_mol": {"ωB97M-V electronic energy": -59.9, "spin–orbit shift": 0.0, "PBE0-D3(BJ) zero-point energy": 8.3, "heating to 298 K": -3.4}, "PBE0-D3(BJ)_entropy_at_298_K_J_per_mol_K": 70, "ωB97M-V_Gibbs_energy_at_1_bar_kJ_per_mol": {"298 K": -76, "500 K": -90, "700 K": -104}, "D3(BJ)_dispersion's_part_of_PBE0's_value_kJ_per_mol": 29.7}, "barrier": {"path": "One step, in the reactant's spin, in which one molecule of the co-reactant binds to the centre, and passes a hydrogen to the leaving ligand's donor atom. No other mechanism was searched, and one may be faster. Any complex of the two reactants isn't calculated here. Where a Lewis acid meets a base such as NH3 or H2O, the barrier from their complex can be higher by 100 kJ/mol or more.", "search": "It's the lowest found in 48 tries with the learned potential OrbMol-v2, refined in PBE0-D3(BJ). Only the potential's own saddle, which lies close by, was followed downhill to both sides.", "check_against_measurements": "This kind of step is unchecked, as the check had no such case. A check on 9 measured activation energies (of β-hydride elimination from alkyls of B, Al and Ga, and of the decay of SiH4, Si2H6 and GeH4) missed its marks, as only 5 gave a saddle in PBE0. With ωB97M-V added for such saddles, 9 of the same cases give one, and ωB97M-V is off by a mean of 10 kJ/mol (6.3%), and most on Si2H6, whose saddle lies under its products. Its changes between like molecules are 83% off, and too few are clear for a verdict.", "notes": ["The saddle lies below the separate reactants, which first bind to each other."], "from_the_separate_reactants_to_the_saddle_without_tunnelling": {"enthalpy_at_298_K_kJ_per_mol": {"ωB97M-V": -0.8, "PBE0-D3(BJ)": 1.3, "r²SCAN-D4": -12.6, "ωB97M(2)": -1.0}, "agreement": "The 4 values leave its sign open, as at least one is within 4 kJ/mol of zero. They span 14 kJ/mol.", "its_parts_kJ_per_mol": {"ωB97M-V electronic energy": -8.4, "spin–orbit shift": 0.0, "PBE0-D3(BJ) zero-point energy": 13.8, "heating to 298 K": -6.1}, "PBE0-D3(BJ)_entropy_at_298_K_J_per_mol_K": -143, "ωB97M-V_Gibbs_energy_at_1_bar_kJ_per_mol": {"298 K": 42, "500 K": 72, "700 K": 102}, "D3(BJ)_dispersion's_part_of_PBE0's_value_kJ_per_mol": -5.7}, "saddle_in_PBE0-D3(BJ)": {"imaginary_wavenumber_cm⁻¹": 153, "breaking": [{"bond": "F–H", "length_Å": 1.433, "order": 0.17}, {"bond": "Ge–N", "length_Å": 2.018, "order": 0.54}], "forming": [{"bond": "N–H", "length_Å": 1.074, "order": 0.66}, {"bond": "Ge–F", "length_Å": 2.349, "order": 0.17}], "moving_hydrogen's_intrinsic_charge_e": 0.35, "centre's_intrinsic_charge_e": 1.32, "atoms_Å": "Ge 0.000 0.000 0.000; C -3.784 -0.745 -1.299; C -2.861 0.030 -0.372; N -1.701 -0.720 0.053; C -2.015 -1.778 0.976; H -4.638 -0.131 -1.592; H -4.176 -1.645 -0.821; H -3.256 -1.050 -2.206; H -2.519 0.937 -0.871; H -3.440 0.356 0.510; H -1.126 -2.125 1.500; H -2.473 -2.649 0.489; H -2.722 -1.440 1.750; C -1.198 2.555 2.093; C -0.795 1.124 2.420; N 0.344 0.627 1.668; C 1.615 1.155 2.116; H -1.499 2.635 1.046; H -0.377 3.253 2.262; H -2.038 2.872 2.715; H -1.650 0.468 2.250; H -0.550 1.044 3.487; H 1.795 0.849 3.154; H 2.414 0.785 1.480; H 1.652 2.252 2.086; C 2.761 -3.039 0.889; C 1.361 -2.470 0.987; N 0.979 -1.748 -0.244; C 0.477 -2.616 -1.303; H 2.855 -3.755 0.070; H 3.020 -3.558 1.813; H 3.484 -2.238 0.730; H 1.295 -1.766 1.818; H 0.629 -3.260 1.165; H -0.533 -2.954 -1.070; H 1.130 -3.482 -1.427; H 0.451 -2.067 -2.242; C -1.309 1.553 -3.562; C -0.487 0.610 -2.700; N -0.171 1.156 -1.395; C 0.733 2.286 -1.430; H -2.235 1.833 -3.055; H -0.762 2.466 -3.798; H -1.567 1.070 -4.506; H 0.435 0.340 -3.242; H -1.055 -0.312 -2.555; H 1.011 2.573 -0.417; H 1.659 2.062 -1.970; H 0.240 3.145 -1.895; F 2.292 0.197 -0.476; H 1.825 -1.155 -0.539"}}, "rates": {"method": "Transition-state theory for this one path, with no tunnelling or recrossing, for a free precursor molecule in 100 Pa of the co-reactant. It's capped where the step or its reverse would outrun the collisions of hard spheres 5 Å across. Where the two bind by over about 90 kJ/mol, most of the precursor can be held as their complex, and reacts more slowly than this. It's the forward rate alone, in the high-pressure limit, so a small molecule at a reactor's pressure can be far slower, and a surface far faster. The rates aren't checked against measurements, and an error of 10 kJ/mol changes one 8-fold at 300 °C. The methods share their entropies, whose error can be tenfold too, and isn't in the spread.", "200 °C": {"log10_of_the_rate_per_s": {"ωB97M-V": 2.5, "PBE0-D3(BJ)": 2.3, "r²SCAN-D4": 3.8, "ωB97M(2)": 2.6}, "spread_across_methods_in_powers_of_ten": 1.5, "in_ωB97M-V": {"set_by": "the saddle", "ΔH_kJ_per_mol": -3, "log10_of_the_prefactor_of_exp(−ΔH/RT)_per_s": 2.2}}, "300 °C": {"log10_of_the_rate_per_s": {"ωB97M-V": 2.5, "PBE0-D3(BJ)": 2.4, "r²SCAN-D4": 3.6, "ωB97M(2)": 2.6}, "spread_across_methods_in_powers_of_ten": 1.3, "in_ωB97M-V": {"set_by": "the saddle", "ΔH_kJ_per_mol": -3, "log10_of_the_prefactor_of_exp(−ΔH/RT)_per_s": 2.2}}, "400 °C": {"log10_of_the_rate_per_s": {"ωB97M-V": 2.6, "PBE0-D3(BJ)": 2.4, "r²SCAN-D4": 3.5, "ωB97M(2)": 2.6}, "spread_across_methods_in_powers_of_ten": 1.1, "in_ωB97M-V": {"set_by": "the saddle", "ΔH_kJ_per_mol": -4, "log10_of_the_prefactor_of_exp(−ΔH/RT)_per_s": 2.2}}}, "species": [{"species": "Ge(NEtMe)4", "name": "tetrakis(ethylmethylamino)germane", "formula": "C12H32GeN4", "spin": "singlet", "starts_relaxed": {"by the learned potential": 84, "by DFT, until clearly higher": 2}, "in_PBE0-D3(BJ)": {"bonds_to_the_centre": [{"ligand": "NEtMe", "count": 4, "distances_Å": {"Ge–N": 1.824}, "bond_order": 0.83, "relaxed_force_constant_N_per_m": 338, "ligand's_intrinsic_charge_e": -0.32}], "angles_degrees": {"N–Ge–N": [104, 112]}, "centre's_charge_e": {"intrinsic": 1.29, "Bader": 2.22}, "dipole_moment_D": 0.0, "highest_filled_level_eV": -5.84, "orbital_gap_eV": 5.61, "zero_point_energy_kJ_per_mol": 1164.8, "entropy_at_298_K_J_per_mol_K": 669, "strongest_harmonic_infrared_bands_[cm⁻¹,km/mol]": [[1029, 331], [1243, 206], [2974, 366], [2998, 314], [3117, 203]], "atoms_Å": "Ge 0.000 0.000 0.000; C -3.091 1.873 -0.054; C -2.563 0.760 -0.950; N -1.785 -0.254 -0.277; C -2.540 -1.177 0.531; H -3.682 2.588 -0.632; H -2.264 2.413 0.413; H -3.730 1.481 0.739; H -3.405 0.270 -1.457; H -1.947 1.197 -1.740; H -1.871 -1.919 0.971; H -3.276 -1.712 -0.083; H -3.090 -0.700 1.356; C -0.186 -0.204 3.604; C -0.532 0.916 2.632; N 0.331 1.017 1.478; C 1.642 1.557 1.731; H 0.828 -0.098 3.994; H -0.258 -1.175 3.110; H -0.870 -0.203 4.456; H -0.513 1.878 3.162; H -1.559 0.784 2.284; H 2.240 0.961 2.435; H 2.204 1.620 0.798; H 1.566 2.570 2.146; C 3.173 -1.731 0.065; C 1.901 -1.913 0.882; N 0.670 -1.689 0.160; C 0.298 -2.729 -0.765; H 3.200 -2.406 -0.792; H 4.058 -1.934 0.674; H 3.245 -0.707 -0.309; H 1.926 -1.236 1.739; H 1.877 -2.929 1.299; H 0.176 -3.685 -0.239; H 1.030 -2.891 -1.569; H -0.655 -2.484 -1.235; C 0.104 0.059 -3.612; C 1.194 0.236 -2.562; N 0.785 0.927 -1.361; C 0.601 2.349 -1.498; H -0.721 -0.533 -3.211; H -0.298 1.020 -3.939; H 0.495 -0.453 -4.494; H 2.040 0.781 -3.002; H 1.581 -0.746 -2.279; H 0.324 2.782 -0.536; H 1.534 2.826 -1.825; H -0.178 2.629 -2.222"}}, {"species": "HF", "name": "hydrogen fluoride", "formula": "HF", "smiles": "F", "spin": "singlet"}, {"species": "GeF(NEtMe)3", "name": "tris(ethylmethylamino)fluorogermane", "formula": "C9H24FGeN3", "spin": "singlet", "starts_relaxed": {"by the learned potential": 48, "by DFT, until clearly higher": 2}, "in_PBE0-D3(BJ)": {"bonds_to_the_centre": [{"ligand": "F", "count": 1, "distances_Å": {"Ge–F": 1.75}, "bond_order": 0.6, "relaxed_force_constant_N_per_m": 376, "ligand's_intrinsic_charge_e": -0.57}, {"ligand": "NEtMe", "count": 3, "distances_Å": {"Ge–N": 1.8}, "bond_order": 0.87, "relaxed_force_constant_N_per_m": 372, "ligand's_intrinsic_charge_e": -0.29}], "angles_degrees": {"F–Ge–N": [103, 105, 111], "N–Ge–N": [108, 114, 115]}, "centre's_charge_e": {"intrinsic": 1.46, "Bader": 2.32}, "dipole_moment_D": 2.16, "highest_filled_level_eV": -6.2, "orbital_gap_eV": 5.95, "zero_point_energy_kJ_per_mol": 880.1, "entropy_at_298_K_J_per_mol_K": 605, "strongest_harmonic_infrared_bands_[cm⁻¹,km/mol]": [[1032, 246], [1238, 104], [2982, 157], [3000, 217], [3121, 148]], "atoms_Å": "Ge 0.000 0.000 0.000; F -0.720 1.165 1.089; C 3.263 1.554 0.153; C 2.424 0.810 1.183; N 1.650 -0.296 0.657; C 2.398 -1.467 0.276; H 2.623 2.010 -0.605; H 3.969 0.890 -0.349; H 3.840 2.349 0.632; H 1.737 1.509 1.665; H 3.075 0.420 1.976; H 2.956 -1.858 1.136; H 1.719 -2.250 -0.065; H 3.122 -1.284 -0.530; C -2.025 -1.947 2.261; C -0.929 -2.329 1.277; N -0.910 -1.560 0.047; C -2.040 -1.766 -0.826; H -1.931 -0.899 2.552; H -1.959 -2.562 3.161; H -3.020 -2.094 1.835; H -1.025 -3.391 1.013; H 0.043 -2.215 1.763; H -2.997 -1.452 -0.391; H -2.125 -2.829 -1.083; H -1.900 -1.214 -1.755; C 0.384 -0.665 -3.548; C 0.865 0.457 -2.638; N -0.057 0.846 -1.595; C -1.220 1.588 -2.014; H 0.226 -1.583 -2.978; H -0.555 -0.405 -4.042; H 1.121 -0.872 -4.327; H 1.092 1.346 -3.242; H 1.808 0.161 -2.171; H -1.789 1.912 -1.143; H -0.913 2.488 -2.561; H -1.898 1.021 -2.668"}}, {"species": "HNEtMe", "name": "ethylmethylamine", "formula": "C3H9N", "smiles": "CCNC", "spin": "singlet"}], "run_times": ["search over shapes, conformers and spins, with the learned potential OrbMol-v2, 4 runs (2 to 49 atoms): 10 to 1,790 s each on 4 vCPUs (AMD EPYC).", "PBE0-D3(BJ) relaxations and vibrations, in the DFT code (49 atoms): 670 s on 32 vCPUs (AMD EPYC).", "single points in four functionals, with PBE0's charges and bond orders, in the DFT code, 2 runs (49 to 51 atoms): 243 to 261 s each on 32 vCPUs (AMD EPYC).", "PBE0-D3(BJ) relaxations and vibrations, in the DFT code, 2 runs (2 to 13 atoms): 4 to 25 s each on 4 vCPUs (AMD EPYC).", "single points in four functionals, with PBE0's charges and bond orders, in the DFT code, 2 runs (2 to 13 atoms): 9 to 39 s each on 4 vCPUs (AMD EPYC).", "PBE0-D3(BJ) relaxations and vibrations, in the DFT code (38 atoms): 492 s on 16 vCPUs (AMD EPYC).", "single points in four functionals, with PBE0's charges and bond orders, in the DFT code (38 atoms): 318 s on 16 vCPUs (AMD EPYC).", "search for the saddle point, with the learned potential OrbMol-v2 (51 atoms): 3,671 s on 4 vCPUs (AMD EPYC).", "PBE0-D3(BJ) saddle search and vibrations, in the DFT code (51 atoms): 352 s on 32 vCPUs (AMD EPYC)."]}